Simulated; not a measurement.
{"formula": "Rb2NaCrI6", "space_group": "C2/m", "property": "effective masses", "method": {"name": "r²SCAN+U+rVV10 without spin–orbit coupling or phonons, as the bare bands' conductivity masses, averaged over each edge's carriers at 300 K", "program": "The DFT code and BoltzTraP2 26.3.1"}, "notes": ["A carrier's mass is the harmonic mean over directions.", "The distance to the next band is the least at one k-point, among the states within 0.1 eV of the edge.", "The masses are averaged over magnetic domains.", "Spin–orbit coupling on its heavy atoms can change the masses markedly.", "The moments are held in their order, which a real crystal may have lost at 300 K. Another order, even of nearly the same energy, can halve or double a heavy mass.", "These masses can depend strongly on the U, and with the same U two codes differed by a quarter in one of our tests. Real carriers in such a crystal may hop as small polarons, which are left out.", "The remaining notes are on the crystal's structure and ground state.", "In our tests on five chlorides and bromides, the gap in r²SCAN with a U was up to 1.5 eV too narrow.", "With spin–orbit coupling a gap in r²SCAN+U+rVV10 is usually too narrow, so it needn't be nearer the real one than the gap without.", "r²SCAN+U+rVV10 can choose the wrong magnetic order, or give one to a crystal that really has none."], "caution": "Some of these results are doubtful; see the notes after them.", "values": {"electron_mass_mₑ": 3.2, "electron_masses_by_direction_mₑ": {"at 2° from a": 1.6, "along b": 4.0, "at 2° from the normal to the ab plane": 24}, "electron_density_of_states_mass_mₑ": 4.0, "effective_density_of_conduction_states_at_300_K_per_cm3": 2e+20, "distance_to_the_next_conduction_band_of_its_spin_eV": 0.19, "hole_mass_mₑ": 1.4, "hole_masses_by_direction_mₑ": {"along b": 0.98, "at 13° from a": 1.0, "at 13° from the normal to the ab plane": 6.7}, "hole_density_of_states_mass_mₑ": 2.7, "effective_density_of_valence_states_at_300_K_per_cm3": 1.1e+20, "distance_to_the_next_valence_band_of_its_spin_eV": 0.0}, "structure": {"cell": {"a": 13.461, "b": 8.005, "c": 7.463, "beta": 102.89}, "sites": [["Rb", "4i", 0.3317, 0, 0.2646], ["Na", "2a", 0, 0, 0], ["Cr", "2c", 0, 0, 0.5], ["I", "4i", 0.1732, 0, 0.7878], ["I", "8j", 0.0867, 0.2436, 0.3201]], "relaxed_in": "r²SCAN+U+rVV10 (U = 1 eV on Cr)", "starting_structure": "a calculated one, made by putting other elements into a structure from the Materials Project or the Crystallography Open Database and relaxing it with the learned potential PET-OMat"}, "ground_state": {"method": "r²SCAN+U+rVV10", "program": "dft", "energy_above_hull_meV_per_atom": 16, "magnetic_order": "antiferromagnetic"}, "notes_on_the_results": {"notes": ["Two bands of one spin meet at the valence top, to within 5 meV.", "The magnetic cell is twice as large as the crystal's primitive cell. That folds the bands, so the next band can be the same one, brought from another wavevector.", "The remaining notes are on the crystal's structure and ground state.", "The crystal's relaxation began in space group P-3m1 with 10 atoms in the primitive cell, and didn't keep that symmetry.", "The ground state's band edges weren't searched for again with spin–orbit coupling, so its gap with that may be too wide."], "on_the_method": {"known_error": "We have no test on magnets or on bands as narrow as its electrons', whose masses depend strongly on the functional and the U, and whose real carriers often hop as small polarons."}}, "run_times": {"this_property": ["r²SCAN+U+rVV10 single point with band energies, 6 runs (20 atoms, 72 k-points, spin-polarised): from 1.7 min (bands at 154 k-points) to 7.5 min (bands at 320 k-points) on 16 vCPUs (Intel Xeon), summing to 24 min.", "BoltzTraP2, band interpolation and Boltzmann transport (20 atoms, 20 bands, 722 irreducible k-points): 49 s on 4 vCPUs (Intel Xeon).", "Together these used 6.5 vCPU-hours."]}}